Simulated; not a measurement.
{"formula": "Sc3Fe2RhGe3", "space_group": "Amm2", "property": "magnetic ground state among collinear orders", "method": {"name": "r²SCAN", "program": "dft", "known_error": "On metals of V to Ni other than oxides and halides in our tests, it told rightly whether a magnet has a net moment or is an antiferromagnet in 82 of 96, made strong magnets' net moments 14% too large on average, and gave moments to 13 of 22 that have no magnetic order. Its competing phases and elements may have used any of our builds. Put on one zero, their energies agreed within 0.13 meV per atom in nine of ten, but about one magnetic run in fifty ended in another state."}, "notes": ["The moments are spins alone, and a site's is that within a sphere whose radius is about 0.4 of its atom's shortest bond.", "A label such as Sc2 counts that element's sites, in the structure's order.", "r²SCAN puts the magnetic metals Cr, Fe and Co too low in energy beside many of their compounds, so one that has been made can seem unstable, most of all where that element is among its competing phases.", "Plain r²SCAN's moments in the antiferromagnetic metals that we tested were about right where the measured ones are large, but 1 to 2 μB too high where those are about 2 μB or less. Plain r²SCAN also gives moments, small or large, to many metals that have no magnetic order."], "caution": "Some of these results are doubtful; see the notes after them.", "structure": {"cell": {"a": 3.813, "b": 11.516, "c": 6.661}, "sites": [["Sc", "2a", 0, 0, 0], ["Sc", "4d", 0, 0.2086, 0.3537], ["Fe", "4e", 0.5, 0.1225, 0.6907], ["Rh", "2b", 0.5, 0, 0.3284], ["Ge", "2a", 0, 0, 0.5782], ["Ge", "4e", 0.5, 0.1689, 0.0635]], "relaxed_in": "r²SCAN", "starting_structure": "a calculated one from the Open Quantum Materials Database"}, "values": {"magnetic_order": "antiferromagnetic", "kind_of_order_is_decided_in_this_method": true, "net_moment_μB_per_formula_unit": 0.0, "site_moments_μB": {"Sc2": [0.1, -0.1], "Fe": [2.48, -2.48]}, "list_of_orders_from_another_structure_or_filling": [{"order": "parallel spins", "energy_meV_per_magnetic_atom": 0}, {"order": "spins opposed in none of the Fe–Fe pairs at 2.55 Å, none at 3.88 Å and half at 4.57 Å", "energy_meV_per_magnetic_atom": 2.2}, {"order": "spins opposed in none of the Fe–Fe pairs at 2.55 Å, half at 3.88 Å and half at 4.57 Å", "energy_meV_per_magnetic_atom": 11.8}, {"order": "spins opposed in none of the Fe–Fe pairs at 2.55 Å, all at 3.88 Å and none at 4.57 Å", "energy_meV_per_magnetic_atom": 15.4}, {"order": "the ground state's order (spins opposed in all of the Fe–Fe pairs at 2.55 Å, none at 3.88 Å and none at 4.57 Å)", "energy_meV_per_magnetic_atom": 111}]}, "ground_state": {"method": "r²SCAN", "program": "dft", "energy_above_hull_meV_per_atom": 34}, "notes_on_the_results": {"notes": ["By their coarse meshes of k-points, the list's energies can be several meV off.", "The runs in the list of orders had another structure, spin state or filling of the orbitals than the ground state, so their energies don't measure the coupling of its spins.", "Spins are opposed in all of the Fe–Fe pairs at 2.82 Å and in none at 3.81 Å. The spins form (010) layers 2.9 Å apart, two up and two down.", "This is the lowest state found from 11 collinear starts. The list's distances and energies, per Fe, are from rougher runs with fewer k-points, on the structure relaxed from parallel spins. With the two compared states relaxed and with the full k-points, this state lies 15.2 meV per Fe below parallel spins. The list leaves out further states, from +16.4 up.", "This order ends lower than in the list, after a relaxation that strains the crystal by up to 1.8% and shifts atoms by up to 0.12 Å."]}}